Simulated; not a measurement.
{"series": "Permittivity and gap: rutile TiO₂ with 2 In for Ti and 1 M for Ti in 16 formula units, in the lowest arrangement found, stress-free", "what_changes": "M", "about": "These values are gathered from the members' own records, and the series may have further members that aren't given here. A pair of members is compared in the methods that have both. The methods disagree on it if two put it in opposite orders, each by more than any stated margin, and it's otherwise too close to tell if one is within that margin. Signs are counted likewise. A percentage is null where the mean size is within the margin. Agreement between methods doesn't show that they're right.", "quantities": [{"quantity": "1000 over the mean static permittivity", "methods_and_checks": ["DFT in VASP at 0 K, in small ordered cells, from structures that the learned potential PET-MAD proposed. Each functional has its own relaxations. A ferroelectric cell's permittivity is that of one frozen domain. So a dopant or strain that makes it more polar can lower it here, and yet raise it at room temperature, by bringing the Curie point nearer. No such permittivity has a check against measurements. Of the checks against measurements that bear on such cells, r²SCAN+rVV10 passed 1 and missed 3, as the members' records say. It missed the check of changes with doping and alloying. A doped cell is one arrangement in one shape of cell, either of which can decide the sign of a change. Undoped rutile TiO₂ is much too soft here. Its permittivity in r²SCAN+rVV10 is about 270 along a and 440 along c, against a measured 90 and 167 at room temperature, and 115 and 251 at 4 K (Samara and Peercy). So it probably turns polar too readily with strain or dopants. In PBEsol even the stress-free crystal distorts, by its vibration at (½, ½, ¼), which the real one doesn't."], "members": [{"member": "Mo", "note": "As the cell repeats, its added In and Mo atoms form endless rows of sites under 4.7 Å apart. By formal charges, its ions' shifts give a polarisation in µC/cm² of 11.5 in r²SCAN+rVV10, 12.7 in PBEsol and 9.5 in the LDA. Its own record lists a doubt.", "r²SCAN+rVV10": 8.5, "PBEsol": 7.6, "LDA": 8.0}, {"member": "W", "note": "As the cell repeats, its added In and W atoms form endless rows of sites under 4.7 Å apart. By formal charges, its ions' shifts give a polarisation in µC/cm² of 8.9 in r²SCAN+rVV10, 10.1 in PBEsol and 7.4 in the LDA. Its own record lists a doubt.", "r²SCAN+rVV10": 7.5, "PBEsol": 6.6, "LDA": 7.7}], "agreement": {"margin": 0.3, "all methods": {"on_each_member's_sign": {"agree": 2, "disagree": 0}, "on_each_pair's_order": {"agree": 0, "disagree": 0, "too_close_to_tell": 1}}, "PBEsol against r²SCAN+rVV10": {"on_each_member's_sign": {"agree": 2, "disagree": 0}, "on_each_pair's_order": {"agree": 1, "disagree": 0}, "mean_difference": -0.9, "mean_absolute_difference_as_percent_of_the_mean_size": 11.3, "mean_absolute_difference_in_changes_between_members_as_percent_of_their_mean_size": 0.0}, "LDA against r²SCAN+rVV10": {"on_each_member's_sign": {"agree": 2, "disagree": 0}, "on_each_pair's_order": {"agree": 0, "disagree": 0, "too_close_to_tell": 1}, "mean_difference": -0.15, "mean_absolute_difference_as_percent_of_the_mean_size": 4.4, "mean_absolute_difference_in_changes_between_members_as_percent_of_their_mean_size": 70.0}}}, {"quantity": "the permittivity between fields of ±1 MV/cm along the most polarisable axis", "methods_and_checks": ["DFT in VASP at 0 K, in small ordered cells, from structures that the learned potential PET-MAD proposed. Each functional has its own relaxations. Of the checks against measurements that bear on such cells, r²SCAN+rVV10 passed none and missed 1, as the members' records say. A doped cell is one arrangement in one shape of cell, either of which can decide the sign of a change."], "members": [{"member": "Mo", "note": "As the cell repeats, its added In and Mo atoms form endless rows of sites under 4.7 Å apart. Its own record lists a doubt.", "r²SCAN+rVV10": 170.0, "PBEsol": 195.0, "LDA": 189.0}, {"member": "W", "note": "As the cell repeats, its added In and W atoms form endless rows of sites under 4.7 Å apart. Its own record lists a doubt.", "r²SCAN+rVV10": 195.0, "PBEsol": 223.0, "LDA": 195.0}], "agreement": {"margin": 5.8, "all methods": {"on_each_member's_sign": {"agree": 2, "disagree": 0}, "on_each_pair's_order": {"agree": 1, "disagree": 0}}, "PBEsol against r²SCAN+rVV10": {"on_each_member's_sign": {"agree": 2, "disagree": 0}, "on_each_pair's_order": {"agree": 1, "disagree": 0}, "mean_difference": 26.5, "mean_absolute_difference_as_percent_of_the_mean_size": 14.5, "mean_absolute_difference_in_changes_between_members_as_percent_of_their_mean_size": 12.0}, "LDA against r²SCAN+rVV10": {"on_each_member's_sign": {"agree": 2, "disagree": 0}, "on_each_pair's_order": {"agree": 1, "disagree": 0}, "mean_difference": 9.5, "mean_absolute_difference_as_percent_of_the_mean_size": 5.2, "mean_absolute_difference_in_changes_between_members_as_percent_of_their_mean_size": 76.0}}}, {"quantity": "the gap, in eV", "methods_and_checks": ["DFT in VASP at 0 K, in small ordered cells, from structures that the learned potential PET-MAD proposed. Each functional has its own relaxations, but for the hybrids and any G₀W₀, which are on the r²SCAN+rVV10 structures. Of the checks against measurements that bear on such cells, HSE06 passed 1 and missed none, as the members' records say. A doped cell is one arrangement in one shape of cell, either of which can decide the sign of a change."], "members": [{"member": "Mo", "note": "As the cell repeats, its added In and Mo atoms form endless rows of sites under 4.7 Å apart. Its own record lists a doubt.", "r²SCAN+rVV10": 2.07, "PBEsol": 1.79, "LDA": 1.64, "HSE06": 3.11, "dielectric-dependent hybrid": 2.95}, {"member": "W", "note": "As the cell repeats, its added In and W atoms form endless rows of sites under 4.7 Å apart. Its own record lists a doubt.", "r²SCAN+rVV10": 2.24, "PBEsol": 1.9, "LDA": 1.81, "HSE06": 3.38, "dielectric-dependent hybrid": 3.15}], "agreement": {"margin": 0.02, "all methods": {"on_each_member's_sign": {"agree": 2, "disagree": 0}, "on_each_pair's_order": {"agree": 1, "disagree": 0}}, "PBEsol against r²SCAN+rVV10": {"on_each_member's_sign": {"agree": 2, "disagree": 0}, "on_each_pair's_order": {"agree": 1, "disagree": 0}, "mean_difference": -0.31, "mean_absolute_difference_as_percent_of_the_mean_size": 14.4, "mean_absolute_difference_in_changes_between_members_as_percent_of_their_mean_size": 35.3}, "LDA against r²SCAN+rVV10": {"on_each_member's_sign": {"agree": 2, "disagree": 0}, "on_each_pair's_order": {"agree": 1, "disagree": 0}, "mean_difference": -0.43, "mean_absolute_difference_as_percent_of_the_mean_size": 20.0, "mean_absolute_difference_in_changes_between_members_as_percent_of_their_mean_size": 0.0}, "HSE06 against r²SCAN+rVV10": {"on_each_member's_sign": {"agree": 2, "disagree": 0}, "on_each_pair's_order": {"agree": 1, "disagree": 0}, "mean_difference": 1.09, "mean_absolute_difference_as_percent_of_the_mean_size": 50.6, "mean_absolute_difference_in_changes_between_members_as_percent_of_their_mean_size": 58.8}, "dielectric-dependent hybrid against r²SCAN+rVV10": {"on_each_member's_sign": {"agree": 2, "disagree": 0}, "on_each_pair's_order": {"agree": 1, "disagree": 0}, "mean_difference": 0.895, "mean_absolute_difference_as_percent_of_the_mean_size": 41.5, "mean_absolute_difference_in_changes_between_members_as_percent_of_their_mean_size": 17.6}}}]}